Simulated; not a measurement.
{"formula": "ZnBeTe2", "space_group": "Pmn2_1", "property": "point defect", "of": {"defect": "Li on Zn's site"}, "method": {"name": "HSE06 supercell at one k-point, with the atoms held where r²SCAN+rVV10 left them after a search in PBEsol, and corrected for its size", "program": "VASP 6.6.1, with our DFT code for the band gap and the permittivities, and pydefect 0.10.1 for the correction"}, "notes": ["Charges from +1 to −1 were calculated, in a supercell of 48 atoms whose images lie 10.2 Å apart. There, at one mean-value k-point, away from Γ, VASP relaxed eight defect structures with PBEsol, and then, with r²SCAN+rVV10, the best at each charge that the defect held. A relaxation stops, often at its first step in the second functional, once it is predicted to gain under 4 meV more in the first or 8 meV in the second, and that gain is counted. One that runs out of steps may have up to 50 meV left. The size correction (after Kumagai and Oba) uses a static permittivity of 9.2 to 9.4 by axis.", "Only the nearest neighbours are listed, so longer bonds may be left out.", "The remaining notes are on the crystal's structure and ground state.", "The gap in r²SCAN+rVV10 is typically 20 to 30% too narrow, by our tests.", "With spin–orbit coupling a gap in r²SCAN+rVV10 is usually too narrow, so it needn't be nearer the real one than the gap without."], "caution": "Some of these results are doubtful; see the notes after them.", "structure": {"cell": {"a": 4.134, "b": 8.298, "c": 5.859}, "sites": [["Zn", "2a", 0, 0.1342, 0], ["Be", "2a", 0, 0.6169, 0.0014], ["Te", "2a", 0, 0.3887, 0.2672], ["Te", "2a", 0, 0.8625, 0.229]], "relaxed_in": "r²SCAN+rVV10", "starting_structure": "a calculated one from the Alexandria database"}, "values": {"host_band_gap_eV": 2.63, "stable_charges": [0, -1], "transition_levels": [{"charges": "0/-1", "above_valence_band_eV": 0.06, "below_conduction_band_eV": 2.56, "kind": "shallow acceptor"}]}, "ground_state": {"method": "r²SCAN+rVV10", "program": "our DFT code", "energy_above_hull_meV_per_atom": 13, "magnetic_order": "none"}, "notes_on_the_results": {"notes": ["VASP then ran HSE06 on two of the defect's structures and on the perfect cell, with the atoms held. Those are the states that were stable in r²SCAN or might become so, and the hybrid hasn't tested any other charge. The valence-band top is the perfect cell's highest level, moved by r²SCAN's step from its k-point to the true top, and the gap of 2.6 eV is HSE06's by our DFT code. These values leave out spin–orbit coupling, which narrows the ground state's gap by 0.25 eV.", "As the Fermi level rises through the gap, the defect's charge goes from 0 to −1. (0/−1) is shallow: no deeper state of its hole was found, and a hydrogen-like model with a calculated band mass of 0.4 free-electron masses binds it by roughly 0.063 eV. No positive state was found to be stable in the gap.", "Counting from the valence-band top, the study from r²SCAN+rVV10's energies, in the same gap, has (0/−1) shallow, about 0.063 eV from the valence-band top by a hydrogen-like model.", "At a charge of −1, it has 4 Te at 2.63 Å, where Zn had 4 Te at 2.62 Å.", "In HSE06 some of the charge is in a band at a charge of 0, so that state is left out.", "These further numbers aren't settled. A state at a charge of 0 isn't counted, since some of the charge is in a band. If it is counted, then by HSE06's own states, at 0 and −1, (0/−1) lies 0.06 eV inside the valence band. The energy of so spread a hole depends on the cell. At its one k-point, the perfect crystal's highest filled level lies 0.44 eV below the valence-band top, and the hole gains up to 0.11 eV by exchange with itself.", "A shallow level's depth isn't the hybrid's own, since the model takes its mass and permittivity from the study in r²SCAN. HSE06 often makes so wide a gap too narrow, by a few tenths of an eV or, in the widest, by over 2 eV, so levels may lie further from one edge or both than is given, and one just inside the true gap may be missed."], "on_the_method": {"known_error": "Only two deep acceptors' levels were checked, which were 0.06 and 0.13 eV deeper than measured."}}, "run_times": {"this_property": ["Our DFT code, r²SCAN single point, 2 runs (8 atoms): 7 s (48 k-points) and 15 s (210 k-points) on 4 vCPUs (AMD EPYC).", "Our DFT code, r²SCAN single point with band energies, 2 runs (8 atoms, 48 k-points): 13 s (bands at 18 k-points) and 26 s (bands at 87 k-points) on 4 vCPUs (AMD EPYC).", "Our DFT code, HSE06 single point with band energies (8 atoms, 64 k-points, bands at 1 k-point): 46 s on 16 vCPUs (Intel Xeon).", "Our DFT code, r²SCAN single point with band energies (8 atoms, 108 k-points, bands at 4 k-points): 11 s on 4 vCPUs (Intel Xeon).", "Our DFT code, r²SCAN DFPT Γ-point phonons, permittivity and Born charges with their ground state (8 atoms, 80 k-points, 350-point k-mesh for the density and further k-points of its own for the field's response): 74 s on 16 vCPUs (Intel Xeon).", "pydefect, finite-size charge corrections, 8 runs: 1 to 3 s each on 4 vCPUs (AMD EPYC), summing to 14 s.", "Its runs, timed or not, include those on the perfect crystal, and the semilocal search for the defect's structures."]}}